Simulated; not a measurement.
{"formula": "SrGaTaO5", "space_group": "C2/c", "property": "point defect", "of": {"defect": "La on Sr's site"}, "method": {"name": "HSE06 supercell at one k-point, with the atoms held where r²SCAN left them after a search in PBEsol, and corrected for its size", "program": "VASP 6.6.1, with our DFT code for the band gap and the permittivities, and pydefect 0.10.1 for the correction"}, "notes": ["Charges from +1 to −1 were calculated, in a supercell of 80 atoms whose images lie 10.5 Å apart. There, at one mean-value k-point, away from Γ, VASP relaxed ten defect structures with PBEsol, and then, with r²SCAN, the best at each charge that the defect held. A relaxation stops, often at its first step in the second functional, once it is predicted to gain under 4 meV more in the first or 8 meV in the second, and that gain is counted. One that runs out of steps may have up to 50 meV left. The size correction (after Kumagai and Oba) uses a static permittivity of 13 to 38 by axis.", "Only the nearest neighbours are listed, so longer bonds may be left out.", "In such a compound of Ta, HSE06's gap may be too wide as well as too narrow, and the levels' depths err with it.", "The remaining notes are on the crystal's structure and ground state.", "In a wide-gap oxide of Ti, V, Nb, Ta, Mo or W, the gap in r²SCAN is typically 0 to 15% below the measured edge of absorption, by our tests."], "caution": "Some of these results are doubtful; see the notes after them.", "values": {"host_band_gap_eV": 5.22, "stable_charges": [1, 0], "further_charges_may_be_stable": true, "transition_levels": [{"charges": "+1/0", "above_valence_band_eV": null, "below_conduction_band_eV": null}]}, "structure": {"cell": {"a": 6.912, "b": 9.239, "c": 7.482, "beta": 113.98}, "sites": [["Sr", "4e", 0, 0.3301, 0.25], ["Ga", "4e", 0, 0.6864, 0.25], ["Ta", "4a", 0, 0, 0], ["O", "4e", 0, 0.062, 0.25], ["O", "8f", 0.0961, 0.2008, 0.5999], ["O", "8f", 0.2003, 0.4402, 0.9129]], "relaxed_in": "r²SCAN", "starting_structure": "a calculated one from the Alexandria database"}, "ground_state": {"method": "r²SCAN", "program": "our DFT code", "energy_above_hull_meV_per_atom": 0, "magnetic_order": "none"}, "notes_on_the_results": {"notes": ["VASP then ran HSE06 on two of the defect's structures and on the perfect cell, with the atoms held. Those are the states that were stable in r²SCAN or might become so, with any other spin that lay lowest in PBEsol but that neither of the two could hold, and the hybrid hasn't tested any other charge. The valence-band top is the perfect cell's highest level, moved by r²SCAN's step from its k-point to the true top, and the gap of 5.2 eV is HSE06's by our DFT code. These values leave out spin–orbit coupling, which narrows the ground state's gap by 0.05 eV.", "As the Fermi level rises through the gap, the defect's charge goes from +1 to 0. (+1/0) isn't settled: at a charge of 0, the study in r²SCAN, with self-interaction taken out, traps its electron, and the hybrid binds it less than that study does, and by under 0.6 eV if at all, on a structure from that study. It isn't known whether the defect can turn negative.", "Counting from the valence-band top, the study from r²SCAN's energies, in the same gap, has (+1/0) at 4.80 eV. That study's energy at a charge of 0 isn't plain r²SCAN's, whose self-interaction tends to spread a carrier. The trapped electron's energy is taken from its orbital, as calculated in the same structure without that carrier.", "At a charge of +1, it has 7 O at 2.43 to 2.63 Å, where Sr had 7 O at 2.48 to 2.70 Å.", "With self-interaction taken out, the study in r²SCAN traps an electron 0.42 eV from the conduction-band bottom, at a charge of 0. Methods can differ by half an eV or more on such a carrier, even on one structure.", "Where La has a partly filled d or f shell, its levels are less sure, since its structures and spins come from semilocal functionals, and a hybrid too can misplace such a shell. At a charge of −1 the extra electrons spread widely from each of the search's usual starting structures that settled in PBEsol, whose conduction band lies too low. So four distorted starting structures were relaxed again at a k-point where that band lies 0.18 eV higher. None gave a settled structure with those electrons localised in the gap. A DX centre isn't ruled out.", "These further numbers aren't settled. A state at a charge of 0 isn't counted, since a carrier is bound less than in r²SCAN with its self-interaction taken out. If it is counted, then by HSE06's own states, at +1 and 0, (+1/0) lies 0.00 eV below the conduction-band bottom.", "No starting structure put a second electron into the first one's distortion, so a state with two may lie lower than any here, which would deepen its level or add one."], "on_the_method": {"known_error": "Twenty donors' levels were 0.13 eV from measured ones on average, but the eight deeper than 0.1 eV were 0.3 off and the worst 1.2."}}, "run_times": {"this_property": ["Our DFT code, r²SCAN single point (16 atoms, 45 k-points): 3 s on 4 vCPUs (AMD EPYC 9R05).", "Our DFT code, HSE06 single point with band energies (16 atoms, 24 k-points, bands at 1 k-point): 41 s on 16 vCPUs (AMD EPYC).", "Our DFT code, r²SCAN single point with band energies (16 atoms, 100 k-points, bands at 4 k-points): 12 s on 4 vCPUs (Intel Xeon 6975P-C).", "Our DFT code, r²SCAN DFPT Γ-point phonons, permittivity and Born charges with their ground state (16 atoms, 45 k-points, further k-points of its own for the field's response): 27 s on 16 vCPUs (AMD EPYC).", "pydefect, finite-size charge corrections, 16 runs: 2 to 3 s each on 4 vCPUs (AMD EPYC), summing to 41 s.", "Its runs, timed or not, include those on the perfect crystal, and the semilocal search for the defect's structures."]}}